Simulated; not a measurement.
{"material": "HfO2 with La on 12.5% of the cation sites, Ti on 6.25% of the cation sites and compensating vacancies on 3.12% of the O sites, stress-free", "series": ["Fluorite oxides with 4 La on cation sites, 2 Ti on cation sites and 2 anion vacancies, in a cell of 32 formula units, stress-free: the host changes", "HfO2 with 4 X on cation sites, 2 Ti on cation sites and 2 anion vacancies, in a cell of 32 formula units, stress-free: the element X changes", "HfO2 with 4 La on cation sites, 2 X on cation sites and 2 anion vacancies, in a cell of 32 formula units, stress-free: the element X changes", "HfO2 with 2n La on cation sites, n Ti on cation sites and n anion vacancies, in a cell of 32 formula units, stress-free: the number n changes"], "method": "Plane-wave PAW DFT in our DFT code, with static nuclei, in a neutral periodic cell of 32 formula units, Hf26La4Ti2O62. Structures were searched with the learned potential PET-MAD, which also proposed the steps, and relaxed on r²SCAN+rVV10's forces at the k-point (¼, ¼, ¼). Values in r²SCAN, PBEsol and LDA are each relaxed again in that functional, on its own lattice, and HSE06's are single points on the r²SCAN+rVV10 structures. Energies, gaps and charges are taken on four k-points that include Γ, after a search for lower electronic states, which also tries spin in the main method, and in the others if the gap is narrow. A gap is between the last filled and the first empty level there, a defect's included. The smooth cutoff is centred at 570 eV, or 510 eV in HSE06. The cell's edges are free and its angles held. The polar phase's long axis is a, its polar and spacer layers alternate along b, and its polar axis is c. Space groups are those of the pure oxides. The starting state was tested for a plateau by relaxing its atoms further, towards 0.001 eV/Å, and then its cell if they moved, and any fall of over 0.5 meV per formula unit was kept. The reversed states and any minimum on a route weren't tested so. The cations are in one fixed quasi-random arrangement. Coordinations are Hoppe's effective ones, with their weighted bond lengths. The dopants' and vacancies' sites aren't searched again in the reversed state, so it can differ in energy. Uniform reversal is a climbing elastic band on which the rows of anions along c are held in step, as is the ions' net shift along a and b. The atoms are otherwise free. A barrier is its top over the starting state. That top wasn't tested for a second unstable direction, so a lower way may lie beside it. The polarisation is half the charge that a reversal moves along c, by Berry phases. Those phases, and the images' and the reversed state's energies, are at (¼, ¼, ¼). The steepest slope is the field along c at which the band's own path would run downhill throughout. Nothing is relaxed in a field, so it only estimates the intrinsic coercive field. Real films switch by nuclei and moving walls, at lower fields. The free path holds no atoms, and its barrier depends on the cell's size. It was searched with PET-MAD, on which its way between the saddles rests. The other methods have only the saddle that is highest in the main one.", "known_errors": ["The checks against measurements give mean differences, for r²SCAN+rVV10 unless another method is named. Our marks were set beforehand. A value's is in brackets, and changes between compositions or stresses have to be within 50% of their size, with 80% going the right way.", "The polarisation by the tetragonal route, against spontaneous ones inferred from Y-doped HfO2 films: 12% off on 3 values (mark 20%). This met our marks.", "That polarisation, against √3 times the remanent one of (111) HfO2 films with Ce, Y or Zr: 2.1 times as large on 5 values (mark 20%); the changes are 46% off; 2 of 2 go the right way. This missed our marks. A remanent value counts only the part of a film that is polar and switches.", "The steepest slope of a uniform reversal's energy against its polarisation, on the route where it's least, against the coercive fields along c of (111) HfO2 films with Ce, Y or Zr: 7.7 times as large on 5 values (mark 50%). This missed our marks. Films switch by nuclei and moving walls.", "Barriers have no measured values. Other dopants weren't checked, nor the effects of vacancies or strain.", "VASP's r²SCAN+rVV10 differs by 4% on 22 barriers (of 74 meV per formula unit on average).", "In undoped crystals, on 24 barriers (of 106 meV per formula unit on average), the differences from the RPA are 5% for r²SCAN+rVV10, 7% for r²SCAN, 5% for PBEsol, 9% for LDA and 12% for HSE06.", "The free path is searched twice, the second time harder, and the lower sound one is kept. ", "Our DFT code warns that the Berry phases' mesh is coarse, but 2×2×4 k-points changed 15 polarisations by 0.3% at most.", "Another quasi-random arrangement of the dopants changed 48 uniform barriers by 11% on average, and 37 meV per formula unit at most."], "doubts": ["Some of these results are doubtful; see the notes after them."], "starting_state": {"r²SCAN+rVV10": {"a_b_c_A": [5.278, 5.115, 5.108], "volume_per_cation_site_A3": 34.47, "by_element": {"La": {"coordination": 6.6, "bond_A": 2.411, "bader_charge_e": 2.15}, "Hf": {"coordination": 6.3, "bond_A": 2.118, "bader_charge_e": 2.72}, "Ti": {"coordination": 5.4, "bond_A": 1.961, "bader_charge_e": 2.33}, "O": {"coordination": 3.1, "bond_A": 2.12, "bader_charge_e": -1.35}}, "mean_anion_shifts_from_fluorite_A": {"tetragonal_along_a": 0.34, "polar_along_c": 0.178, "antipolar_along_c": 0.236}}, "gap_eV": {"r²SCAN+rVV10": 3.3, "HSE06": 4.58}}, "uniform_reversal": {"by the tetragonal structure": {"motion": "The threefold oxygens go back through their fluorite sites, and the same layers end polar.", "no_band_to_a_reversed_state": "In r²SCAN+rVV10 the reversed state distorted past our own limits for counting it as that phase, or changed its variant. It ended 0.37 Å rms from the pure polar phase, with 8 atoms over 0.7 Å from its sites, and 50% of the way to the tetragonal phase.", "r²SCAN+rVV10": {"tetragonal_minimum": "a distorted one, in which only 26% of the Hf and Zr that could have eight bonds keep them", "anions'_mean_travel_against_the_cations_A": 0.19, "effective_charge_of_an_anion_over_that_travel_e": -1.98, "images": {"charge_switched_uC_per_cm2": [0.0, 4.9, 10.8, 17.9, 22.7, 28.3, 33.9], "energy_meV_per_formula_unit": [0.0, 4.1, 12.0, 16.5, 13.8, 5.5, 0.5], "largest_force_left_eV_per_A": 0.04}}, "top": {"r²SCAN+rVV10": {"a_b_c_A": [5.254, 5.129, 5.113], "volume_per_cation_site_A3": 34.45, "by_element": {"La": {"coordination": 7.0, "bond_A": 2.421, "bader_charge_e": 2.15}, "Hf": {"coordination": 6.2, "bond_A": 2.118, "bader_charge_e": 2.72}, "Ti": {"coordination": 5.1, "bond_A": 1.942, "bader_charge_e": 2.33}, "O": {"coordination": 3.1, "bond_A": 2.12, "bader_charge_e": -1.35}}, "mean_anion_shifts_from_fluorite_A": {"tetragonal_along_a": 0.297, "polar_along_c": 0.073, "antipolar_along_c": 0.147}}, "gap_eV": {"r²SCAN+rVV10": 3.55, "HSE06": 4.85}}}, "with the layers changing roles": {"motion": "The spacer layers turn polar as the polar ones turn into spacers. Halfway is the Pbcn structure, or the tetragonal one where the antipolar shift vanishes.", "barrier_meV_per_formula_unit": {"r²SCAN+rVV10": 30.3, "PBEsol": 25.5, "LDA": 21.6, "HSE06": 27.3}, "polarisation_uC_per_cm2": {"r²SCAN+rVV10": 36.8, "PBEsol": 36.8, "LDA": 39.0}, "steepest_slope_as_a_field_there_and_back_MV_per_cm": {"r²SCAN+rVV10": [9.5, 2.6], "PBEsol": [8.0, 2.2], "LDA": [7.7, 3.2]}, "reversed_state's_energy_meV_per_formula_unit": {"r²SCAN+rVV10": 19.2, "PBEsol": 17.1, "LDA": 14.1}, "antipolar_shift_near_halfway_A": {"r²SCAN+rVV10": 0.08, "PBEsol": 0.07, "LDA": 0.06}, "r²SCAN+rVV10": {"anions'_mean_travel_against_the_cations_A": 0.414, "effective_charge_of_an_anion_over_that_travel_e": -1.97, "images": {"charge_switched_uC_per_cm2": [0.0, 2.2, 6.4, 10.2, 15.5, 21.8, 28.6, 39.4, 47.6, 47.6, 54.6, 59.8, 64.7, 69.3, 73.5], "energy_meV_per_formula_unit": [0.0, 1.0, 7.0, 14.7, 23.5, 28.7, 29.4, 29.9, 30.2, 30.2, 27.7, 25.5, 23.3, 20.7, 19.2], "largest_force_left_eV_per_A": 0.07}}, "top": {"r²SCAN+rVV10": {"a_b_c_A": [5.27, 5.115, 5.097], "volume_per_cation_site_A3": 34.35, "by_element": {"La": {"coordination": 7.1, "bond_A": 2.417, "bader_charge_e": 2.15}, "Hf": {"coordination": 6.2, "bond_A": 2.121, "bader_charge_e": 2.72}, "Ti": {"coordination": 5.0, "bond_A": 1.93, "bader_charge_e": 2.34}, "O": {"coordination": 3.0, "bond_A": 2.118, "bader_charge_e": -1.36}}, "mean_anion_shifts_from_fluorite_A": {"tetragonal_along_a": 0.297, "polar_along_c": -0.082, "antipolar_along_c": 0.105}}, "gap_eV": {"r²SCAN+rVV10": 3.56, "HSE06": 4.88}}}, "across the cation planes": {"motion": "The threefold oxygens go on through a plane of cations, by the Pbcm structure. That moves charge the opposite way to the other two routes.", "barrier_meV_per_formula_unit": {"r²SCAN+rVV10": 222.7, "r²SCAN": 240.6, "PBEsol": 214.9, "HSE06": 257.7}, "polarisation_uC_per_cm2": {"r²SCAN+rVV10": 80.6, "r²SCAN": 83.0, "PBEsol": 80.7}, "steepest_slope_as_a_field_there_and_back_MV_per_cm": {"r²SCAN+rVV10": [21.6, 16.6], "r²SCAN": [24.0, 15.8], "PBEsol": [21.2, 17.1]}, "reversed_state's_energy_meV_per_formula_unit": {"r²SCAN+rVV10": 93.9, "r²SCAN": 90.8, "PBEsol": 83.1}, "r²SCAN+rVV10": {"anions'_mean_travel_against_the_cations_A": 0.887, "effective_charge_of_an_anion_over_that_travel_e": -2.02, "images": {"charge_switched_uC_per_cm2": [0.0, 7.3, 16.0, 26.6, 39.6, 54.7, 70.9, 86.1, 104.2, 119.8, 132.1, 141.5, 149.2, 155.9, 161.1], "energy_meV_per_formula_unit": [0.0, 10.2, 37.8, 83.8, 142.9, 193.7, 217.0, 222.6, 215.0, 197.6, 176.3, 152.4, 125.9, 102.7, 93.9], "largest_force_left_eV_per_A": 0.04}}, "top": {"r²SCAN+rVV10": {"a_b_c_A": [5.32, 5.089, 4.926], "volume_per_cation_site_A3": 33.34, "by_element": {"La": {"coordination": 6.2, "bond_A": 2.383, "bader_charge_e": 2.12}, "Hf": {"coordination": 6.3, "bond_A": 2.125, "bader_charge_e": 2.7}, "Ti": {"coordination": 5.2, "bond_A": 1.967, "bader_charge_e": 2.31}, "O": {"coordination": 3.1, "bond_A": 2.119, "bader_charge_e": -1.34}}, "mean_anion_shifts_from_fluorite_A": {"tetragonal_along_a": 0.4, "polar_along_c": 0.627, "antipolar_along_c": 0.653}}, "gap_eV": {"r²SCAN+rVV10": 2.87, "HSE06": 4.12}}}}, "easiest_uniform_route": {"r²SCAN+rVV10": "with the layers changing roles", "PBEsol": "with the layers changing roles", "HSE06": "with the layers changing roles"}, "lowest_free_path_found": {"search": "PET-MAD relaxed 8 paths, towards 2 reversed states. The one that was kept, by its r²SCAN+rVV10 top, began as the route with the layers changing roles, taken as a moving front. It has 2 high summits in PET-MAD, of which r²SCAN+rVV10 refined 1.", "barrier_meV_per_formula_unit": {"r²SCAN+rVV10": 19.3, "PBEsol": 17.2, "LDA": 14.3, "HSE06": 23.2}, "note": "Its rows of oxygen are in step at its top, as at a saddle of uniform reversal, though a single atom can lead the motion there. That top is lower than the bands above found.", "r²SCAN+rVV10": {"barrier_eV_per_cell": 0.62, "rows_of_oxygen_at_the_top": {"under a fifth of the way": 0, "on their way": 0, "over four fifths of the way": 16}}, "top": {"r²SCAN+rVV10": {"a_b_c_A": [5.278, 5.089, 5.099], "volume_per_cation_site_A3": 34.24, "by_element": {"La": {"coordination": 6.7, "bond_A": 2.405, "bader_charge_e": 2.13}, "Hf": {"coordination": 6.5, "bond_A": 2.126, "bader_charge_e": 2.72}, "Ti": {"coordination": 5.1, "bond_A": 1.955, "bader_charge_e": 2.34}, "O": {"coordination": 3.1, "bond_A": 2.124, "bader_charge_e": -1.35}}, "mean_anion_shifts_from_fluorite_A": {"tetragonal_along_a": 0.331, "polar_along_c": -0.229, "antipolar_along_c": 0.231}}, "gap_eV": {"r²SCAN+rVV10": 3.35, "HSE06": 4.66}}}, "changes": {"from": "HfO2, stress-free", "the barrier to uniform reversal with the layers changing roles, in meV per formula unit": "Not compared, as the two cases' bands pass by different structures halfway.", "the barrier to uniform reversal across the cation planes, in meV per formula unit": {"r²SCAN+rVV10": 55.0, "r²SCAN": 58.6, "PBEsol": 44.4, "HSE06": 57.6, "methods_agree_on_the_sign": "yes among these, but there is no value in LDA"}, "the barrier on the lowest free path found, in meV per formula unit": {"methods_agree_on_the_sign": "yes among these, but there is no value in r²SCAN", "note": "The two paths lead to different reversed states, by different routes, which the methods can rank differently. The two paths differ in kind, as only one has its rows in step at its top."}, "the polarisation that reverses across the cation planes, in μC/cm²": {"r²SCAN+rVV10": 12.4, "r²SCAN": 13.7, "PBEsol": 13.0, "methods_agree_on_the_sign": "yes among these, but there is no value in LDA"}}, "r²SCAN+rVV10_structure_at_the_top_with_the_layers_changing_roles": {"cell_A": [[10.541, 0.0, 0.0], [0.0, 10.23, 0.0], [0.0, 0.0, 10.193]], "fractional_positions": {"La": "0.9956 0.0171 0.0209; 0.4981 0.4852 0.4985; 0.4993 0.7451 0.7762; 0.7565 0.4958 0.2463", "Hf": "0.0143 0.9938 0.5287; 0.0133 0.2643 0.2783; 0.9976 0.2608 0.7637; 0.0155 0.4965 0.0113; 0.0041 0.5059 0.5204; 0.9904 0.7552 0.2754; 0.9852 0.7557 0.7697; 0.2290 0.9941 0.2715; 0.2445 0.9980 0.7781; 0.2634 0.2658 0.0200; 0.2627 0.2304 0.5074; 0.2413 0.5041 0.7540; 0.2576 0.7660 0.0280; 0.2601 0.7479 0.5226; 0.5070 0.0094 0.0234; 0.4999 0.9897 0.5151; 0.4852 0.2582 0.7629; 0.4851 0.4968 0.0307; 0.4980 0.7566 0.2613; 0.7417 0.9928 0.2796; 0.7452 0.0007 0.7627; 0.7315 0.2629 0.9963; 0.7646 0.2468 0.5139; 0.7548 0.4950 0.7494; 0.7575 0.7673 0.0179; 0.7565 0.7563 0.5255", "Ti": "0.2225 0.5073 0.2608; 0.5217 0.2414 0.2685", "O": "0.1597 0.1377 0.1435; 0.0951 0.1186 0.3862; 0.1658 0.1081 0.6254; 0.1021 0.1333 0.8656; 0.1047 0.3822 0.1442; 0.1627 0.3673 0.3828; 0.1004 0.3757 0.6394; 0.1489 0.3806 0.8945; 0.1582 0.6184 0.1260; 0.0869 0.6075 0.3673; 0.1408 0.6209 0.6250; 0.0763 0.6199 0.8741; 0.1116 0.8659 0.1561; 0.1428 0.8654 0.4031; 0.1022 0.8688 0.6538; 0.1441 0.8739 0.8980; 0.4241 0.1636 0.1261; 0.3386 0.0771 0.4041; 0.4192 0.1352 0.6254; 0.3428 0.1414 0.8796; 0.3397 0.4160 0.1389; 0.4064 0.3126 0.3750; 0.3425 0.3654 0.6445; 0.3963 0.3811 0.8940; 0.4094 0.6649 0.1132; 0.3286 0.6089 0.3623; 0.3751 0.6229 0.6319; 0.3300 0.6264 0.8883; 0.3570 0.9049 0.1526; 0.4064 0.8393 0.4116; 0.3494 0.8851 0.6437; 0.3878 0.8959 0.9084; 0.6869 0.1140 0.1219; 0.5825 0.0968 0.3608; 0.6689 0.1093 0.6130; 0.5940 0.1449 0.8857; 0.5924 0.3618 0.1344; 0.6522 0.3403 0.3831; 0.6201 0.3569 0.6547; 0.6402 0.4215 0.8979; 0.6384 0.6255 0.0706; 0.5974 0.6199 0.3473; 0.6522 0.6206 0.6295; 0.6050 0.8804 0.1478; 0.6489 0.8664 0.3987; 0.6132 0.8802 0.6440; 0.6451 0.8964 0.9040; 0.8471 0.1426 0.3572; 0.9156 0.1369 0.6272; 0.8412 0.1474 0.8753; 0.8754 0.3109 0.1238; 0.9126 0.3853 0.3874; 0.8595 0.3820 0.6256; 0.8952 0.3994 0.8769; 0.9063 0.6341 0.1170; 0.8522 0.6495 0.3897; 0.8992 0.6298 0.6365; 0.7995 0.6566 0.8595; 0.8535 0.8785 0.1579; 0.8989 0.8926 0.3983; 0.8575 0.8834 0.6444; 0.8856 0.8811 0.8888"}}, "notes_on_the_results": {"doubts": ["The cell that is listed as the polar phase is strongly distorted, and lies 31% of the way to the tetragonal phase. The other energies count from it.", "In r²SCAN, the reversed state of the route with the layers changing roles relaxed to a structure nearer to the tetragonal phase. It ended 0.37 Å rms from the pure tetragonal phase, with 5 atoms over 0.7 Å from its sites, and 28% of the way to the antipolar phase.", "The free path reaches the same state as the route with the layers changing roles over a lower top whose rows are also in step, so that band's barrier may be only an upper bound. The rest of the free path needn't be uniform, though.", "In r²SCAN+rVV10 the band with the layers changing roles turns sharply at its highest image, which thus wasn't climbing when the band ended. So that barrier is only that image's height, and may be no saddle's.", "In LDA, the reversed state of the route across the cation planes distorted past our own limits for counting it as that phase, or changed its variant. It ended 0.37 Å rms from the pure polar phase, with 7 atoms over 0.7 Å from its sites, and 34% of the way to another variant of it.", "On the route across the cation planes, in r²SCAN+rVV10, r²SCAN and PBEsol, an atom ends on another site than its own, as when it fills a vacancy. That hop is part of the route's energies and of the charge that it moves.", "In r²SCAN no saddle was found near the free path's top, so it has no value there."]}, "run_times": ["tighter r²SCAN+rVV10 relaxations of the phases in our DFT code, 13 runs (94 atoms): 65 to 261 s each on 8 vCPUs (AMD EPYC, Intel Xeon).", "one route's r²SCAN+rVV10 relaxations and elastic bands in our DFT code, with starts and steps from PET-MAD, 3 runs (94 atoms): 830 to 1,834 s each on 8 vCPUs (AMD EPYC, Intel Xeon).", "a search for paths with PET-MAD, and its r²SCAN+rVV10 saddles in our DFT code, 2 runs (94 atoms): 744 to 1,261 s each on 16 vCPUs (AMD EPYC).", "r²SCAN+rVV10 single points in our DFT code, with a search for lower electronic states and Bader charges (94 atoms): 2,358 s on 8 vCPUs (Intel Xeon).", "the phases, bands and saddle relaxed again in r²SCAN, in our DFT code, with steps from PET-MAD (94 atoms): 2,961 s on 8 vCPUs (Intel Xeon).", "tighter r²SCAN relaxations of the phases in our DFT code (94 atoms): 420 s on 8 vCPUs (AMD EPYC).", "r²SCAN single points in our DFT code, with a search for lower electronic states (94 atoms): 431 s on 8 vCPUs (Intel Xeon).", "the phases, bands and saddle relaxed again in PBEsol, in our DFT code, with steps from PET-MAD (94 atoms): 1,533 s on 8 vCPUs (Intel Xeon).", "tighter PBEsol relaxations of the phases in our DFT code (94 atoms): 246 s on 8 vCPUs (Intel Xeon).", "PBEsol single points in our DFT code, with a search for lower electronic states (94 atoms): 127 s on 8 vCPUs (AMD EPYC).", "the phases, bands and saddle relaxed again in LDA, in our DFT code, with steps from PET-MAD (94 atoms): 1,512 s on 8 vCPUs (Intel Xeon).", "tighter LDA relaxations of the phases in our DFT code (94 atoms): 232 s on 8 vCPUs (Intel Xeon).", "LDA single points in our DFT code, with a search for lower electronic states (94 atoms): 386 s on 8 vCPUs (Intel Xeon).", "HSE06 single points in our DFT code, with a search for lower electronic states (94 atoms): 78 s on one H100.", "r²SCAN+rVV10 single points in our DFT code, with a search for lower electronic states and Berry phases (94 atoms): 2,851 s on 8 vCPUs (AMD EPYC).", "r²SCAN single points in our DFT code, with a search for lower electronic states and Berry phases (94 atoms): 1,462 s on 8 vCPUs (Intel Xeon).", "PBEsol single points in our DFT code, with a search for lower electronic states and Berry phases (94 atoms): 645 s on 8 vCPUs (Intel Xeon).", "LDA single points in our DFT code, with a search for lower electronic states and Berry phases (94 atoms): 601 s on 8 vCPUs (Intel Xeon).", "r²SCAN+rVV10 single points in our DFT code, with a search for lower electronic states, 2 runs (94 atoms): 240 to 329 s each on 8 vCPUs (Intel Xeon)."]}